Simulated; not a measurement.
{"formula": "NbCu", "space_group": "Cmcm", "property": "electric field gradients and quadrupole couplings", "method": {"name": "r²SCAN", "program": "dft", "known_error": "In our tests on 74 crystals, 83 quadrupole couplings of various elements lay typically 10% from the measured ones, and within 25% four times in five, though small ones can be far off."}, "notes": ["The gradients are for atoms at rest. Vzz is the tensor's principal value of largest size. A coupling is the size of eQVzz/h, for the isotope's tabulated quadrupole moment Q (Stone, IAEA, INDC(NDS)-0833, 2021)."], "caution": "Some of these results are doubtful; see the notes after them.", "structure": {"cell": {"a": 2.604, "b": 10.612, "c": 4.29}, "sites": [["Nb", "4c", 0, 0.1691, 0.25], ["Cu", "4c", 0, 0.4376, 0.25]], "relaxed_in": "r²SCAN", "starting_structure": "a calculated one from the Alexandria database"}, "values": {"sites": {"Nb": {"Vzz_1e21_V_per_m2": 11.4, "asymmetry": 0.2, "isotope": "93Nb", "quadrupole_coupling_size_MHz": 88.4, "highest_NQR_line_MHz": 14.7}, "Cu": {"Vzz_1e21_V_per_m2": 1.37, "asymmetry": 0.02, "Vzz_axis": "along a (towards a neighbouring Cu)", "isotope": "63Cu", "quadrupole_coupling_size_MHz": 7.29, "highest_NQR_line_MHz": 3.65}}}, "ground_state": {"method": "r²SCAN", "program": "dft", "energy_above_hull_meV_per_atom": 77, "magnetic_order": "none"}, "notes_on_the_results": {"notes": ["By Löwdin's projections, Cu's d orbitals hold 9.67 electrons, and dxy + dx²−y² − (dxz + dyz)/2 − dz² is −0.03, with z along the axis of Vzz. These counts move charge from anions to cations, so they compare only between sites with like neighbours, and to about 0.03 electron. A positive imbalance makes Vzz more positive, but uneven p orbitals, which aren't counted, often outweigh it.", "At Nb, a coarser mesh of k-points may change the gradient by up to a quarter, or by 0.04 × 10²¹ V/m² where it is small."]}, "run_times": {"this_property": ["r²SCAN single point with electric field gradients, 2 runs (4 atoms): 12 s (7,000 k-points) and 27 s (16,940 k-points) on 16 vCPUs (AMD EPYC).", "r²SCAN single point (4 atoms, 3,900 k-points): 30 s on 4 vCPUs (AMD EPYC).", "Together these used 12 vCPU-minutes."]}}